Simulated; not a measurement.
{"formula": "C7H7NO6Zn", "space_group": "C2/c", "property": "phonon spectrum", "method": {"name": "harmonic phonons by finite displacements in r²SCAN+rVV10", "program": "The DFT code for the forces and phonopy 4.13 for the interpolation, with our own scripts for the force constants and sums", "known_error": "In our tests of r²SCAN on insulators without moments, the highest optical frequency at Γ, without any longitudinal shift, was typically 1.3% from the measured one (91 crystals) and the entropy at 298 K 1.2% (62), with nine in ten within about 6 and 4%, but one soft polar mode was 30% too low."}, "notes": ["The force constants are from frozen waves at 6 distinct wavevectors, on a superlattice that is at least 14 Å across.", "The LO–TO splitting is from Born charges and ε∞ found by perturbation theory with r²SCAN.", "The optical frequencies at Γ are without the shift of the longitudinal modes.", "The sums over the modes are given whether or not the crystal survives to each temperature, and leave out anharmonicity and thermal expansion.", "An instability between the calculated wavevectors could be missed, as could a weak one to a uniform strain.", "The Debye temperature is that of a Debye spectrum with the same mean frequency, and can lie far from the usual one, which rests on the sound waves.", "The dispersion's lines are in the reciprocal axes of the conventional cell, and run from Γ up to the wave that doubles the primitive cell. A point with * is interpolated, which is least sure for the lowest branches, and can make a real mode imaginary. At ζ = 0 the longitudinal modes have their shift for that direction. Only the lowest and the highest modes are listed, and … stands for the rest.", "Wavevectors q are in the reciprocal axes of the conventional cell. After ≡ comes the shortest equivalent one.", "The remaining notes are on the crystal's structure and ground state.", "The gap in r²SCAN+rVV10 is typically 20 to 30% too narrow, by our tests."], "values": {"has_imaginary_modes": false, "highest_frequency_cm-1": 3425, "optical_frequencies_at_gamma_cm-1": [48, 64, 74, 94, 106, 106, 112, 114, 120, 122, 125, 131, 137, 145, 149, 153, 162, 164, 170, 182, 189, 189, 199, 201, 202, 221, 221, 229, 240, 243, 247, 267, 277, 302, 303, 355, 368, 417, 417, 422, 429, 432, 433, 454, 454, 456, 457, 527, 529, 566, 568, 675, 681, 683, 685, 711, 713, 716, 732, 752, 759, 763, 775, 789, 806, 806, 806, 837, 853, 854, 855, 860, 865, 877, 879, 953, 954, 966, 968, 1002, 1002, 1011, 1013, 1049, 1051, 1156, 1157, 1161, 1164, 1225, 1226, 1316, 1317, 1322, 1327, 1406, 1406, 1421, 1432, 1456, 1456, 1469, 1474, 1572, 1580, 1587, 1591, 1625, 1629, 1629, 1636, 1681, 1682, 1686, 1690, 3195, 3195, 3227, 3227, 3229, 3229, 3299, 3300, 3302, 3309, 3374, 3381, 3382, 3400], "highest_longitudinal_frequency_at_gamma_cm-1": 3425, "frequencies_at_zone_boundary_cm-1": {"q = (0, 0, 1/2)": [37, 37, 51, 51, 68, 68, 81, 81, 114, 114, 123, 123, 125, 125, 133, 133, 144, 144, 162, 162, 171, 171, 184, 184, 197, 197, 202, 202, 222, 222, 231, 231, 248, 248, 274, 274, 301, 301, 355, 355, 420, 420, 432, 432, 437, 437, 453, 453, 457, 457, 528, 528, 567, 567, 677, 677, 685, 685, 711, 711, 724, 724, 756, 756, 776, 776, 799, 799, 807, 807, 846, 846, 860, 860, 863, 863, 875, 875, 953, 953, 967, 967, 1002, 1002, 1012, 1012, 1050, 1050, 1157, 1157, 1162, 1162, 1226, 1226, 1317, 1317, 1324, 1324, 1406, 1406, 1426, 1426, 1456, 1456, 1471, 1471, 1581, 1581, 1586, 1586, 1627, 1627, 1633, 1633, 1682, 1682, 1689, 1689, 3194, 3194, 3227, 3227, 3229, 3229, 3300, 3300, 3312, 3312, 3378, 3378, 3394, 3394], "q = (1, 0, 0) ≡ (0, 1, 0)": [40, 41, 64, 77, 86, 86, 91, 92, 105, 112, 122, 123, 132, 136, 137, 139, 150, 160, 164, 166, 178, 184, 186, 188, 194, 198, 205, 208, 216, 228, 238, 241, 245, 248, 258, 263, 307, 308, 372, 380, 408, 408, 422, 424, 426, 428, 439, 444, 451, 453, 516, 518, 584, 585, 665, 679, 688, 690, 711, 711, 712, 734, 751, 753, 763, 763, 790, 807, 809, 811, 848, 851, 852, 853, 867, 873, 879, 879, 958, 958, 970, 975, 1001, 1002, 1010, 1011, 1051, 1054, 1150, 1151, 1162, 1164, 1230, 1232, 1314, 1316, 1324, 1328, 1408, 1409, 1418, 1430, 1454, 1455, 1471, 1478, 1573, 1589, 1595, 1606, 1617, 1618, 1646, 1648, 1678, 1682, 1691, 1694, 3194, 3195, 3227, 3227, 3229, 3230, 3298, 3300, 3301, 3337, 3372, 3375, 3396, 3410], "q = (1/2, 1/2, 0)": [40, 50, 69, 76, 77, 94, 96, 108, 112, 112, 115, 126, 127, 136, 137, 146, 151, 152, 160, 163, 170, 174, 180, 185, 188, 199, 204, 215, 215, 221, 233, 234, 253, 256, 258, 263, 308, 317, 375, 376, 393, 397, 413, 417, 434, 436, 450, 453, 453, 456, 517, 517, 582, 583, 668, 680, 684, 689, 711, 715, 724, 724, 760, 760, 766, 769, 793, 795, 807, 817, 846, 848, 854, 856, 861, 870, 876, 877, 958, 959, 968, 971, 1001, 1002, 1011, 1012, 1050, 1052, 1154, 1154, 1162, 1164, 1227, 1229, 1315, 1316, 1323, 1328, 1410, 1416, 1423, 1426, 1456, 1458, 1469, 1476, 1578, 1583, 1596, 1604, 1622, 1626, 1634, 1639, 1678, 1686, 1687, 1692, 3194, 3195, 3227, 3227, 3229, 3229, 3298, 3299, 3308, 3325, 3376, 3379, 3384, 3412], "q = (1/2, 1/2, 1/2)": [50, 67, 71, 75, 80, 94, 100, 103, 106, 116, 118, 122, 136, 137, 141, 142, 151, 153, 158, 158, 167, 178, 180, 185, 194, 198, 203, 206, 216, 221, 228, 237, 250, 259, 261, 266, 309, 312, 354, 365, 394, 394, 426, 429, 438, 443, 449, 452, 454, 456, 516, 518, 582, 582, 670, 674, 685, 691, 709, 713, 721, 723, 755, 757, 768, 771, 796, 802, 813, 814, 844, 848, 854, 860, 864, 868, 871, 878, 958, 959, 969, 970, 1001, 1002, 1012, 1012, 1051, 1051, 1154, 1154, 1162, 1163, 1227, 1227, 1316, 1316, 1325, 1325, 1412, 1418, 1422, 1422, 1457, 1457, 1471, 1472, 1576, 1582, 1598, 1600, 1623, 1623, 1631, 1634, 1678, 1680, 1688, 1694, 3194, 3195, 3227, 3227, 3229, 3229, 3295, 3304, 3308, 3315, 3377, 3379, 3392, 3396], "q = (1, 0, 1/2)": [54, 54, 71, 71, 87, 87, 106, 106, 114, 114, 120, 120, 131, 131, 136, 136, 154, 154, 162, 162, 180, 180, 188, 188, 191, 191, 198, 198, 235, 235, 242, 242, 245, 245, 258, 258, 307, 307, 348, 348, 420, 420, 424, 424, 436, 436, 442, 442, 453, 453, 517, 517, 584, 584, 671, 671, 689, 689, 711, 711, 718, 718, 754, 754, 762, 762, 804, 804, 813, 813, 848, 848, 852, 852, 873, 873, 876, 876, 958, 958, 973, 973, 1001, 1001, 1011, 1011, 1052, 1052, 1150, 1150, 1163, 1163, 1231, 1231, 1315, 1315, 1326, 1326, 1408, 1408, 1425, 1425, 1454, 1454, 1474, 1474, 1580, 1580, 1599, 1599, 1617, 1617, 1643, 1643, 1679, 1679, 1692, 1692, 3194, 3194, 3227, 3227, 3229, 3229, 3299, 3299, 3313, 3313, 3374, 3374, 3401, 3401]}, "dispersion_cm-1": {"(ζ, 0, 0)": {"ζ = 0": [0, 0, 0, 48, 64, 74, 106, 106, 108, 112, 114, 120, 122, 125, 131, 137, 145, "…", 3313, 3374, 3381, 3387, 3400], "ζ = 1/2*": [34, 59, 66, 71, 94, 95, 99, 101, 105, 112, 115, 123, 127, 132, 134, "…", 3324, 3375, 3376, 3389, 3406], "ζ = 1": [40, 41, 64, 77, 86, 86, 91, 92, 105, 112, 122, 123, 132, 136, 137, "…", 3337, 3372, 3375, 3396, 3410]}, "(0, ζ, 0)": {"ζ = 0": [0, 0, 0, 48, 64, 74, 94, 106, 106, 112, 114, 121, 122, 125, 131, 137, 149, "…", 3345, 3374, 3381, 3382, 3425], "ζ = 1/2*": [30, 45, 59, 75, 80, 82, 94, 98, 105, 106, 116, 120, 124, 127, 135, "…", 3341, 3376, 3379, 3383, 3420], "ζ = 1": [40, 41, 64, 77, 86, 86, 91, 92, 105, 112, 122, 123, 132, 136, 137, "…", 3337, 3372, 3375, 3396, 3410]}, "(0, 0, ζ)": {"ζ = 0": [0, 0, 0, 48, 64, 74, 96, 106, 107, 112, 114, 120, 122, 125, 131, 137, 145, "…", 3312, 3374, 3381, 3393, 3400], "ζ = 1/4*": [19, 25, 39, 47, 63, 74, 87, 93, 109, 119, 120, 122, 125, 127, 128, "…", 3312, 3375, 3380, 3393, 3398], "ζ = 1/2": [37, 37, 51, 51, 68, 68, 81, 81, 114, 114, 123, 123, 125, 125, 133, 133, 144, 144, 162, 162, 171, 171, 184, 184, 197, 197, 202, 202, 222, 222, "…", 3229, 3229, 3300, 3300, 3311, 3311, 3378, 3378, 3394, 3394]}}, "density_of_states": {"bin_width_cm-1": 200, "percent_of_modes": [20, 11, 10, 10, 11, 8, 5, 9, 6, 0, 0, 0, 0, 0, 0, 2, 9, 1]}, "mean_frequency_cm-1": 999, "mean_frequency_by_element_cm-1": {"N": 734, "H": 1699, "Zn": 159, "C": 912, "O": 468}, "debye_temperature_of_the_mean_frequency_K": 1917, "widest_gap_cm-1": 1499, "branch_groups": [{"branches": 36, "range_cm-1": [0, 293], "kinetic_energy_percent": {"O": 53, "C": 23, "Zn": 15}}, {"branches": 2, "range_cm-1": [301, 319], "kinetic_energy_percent": {"O": 58, "C": 31}}, {"branches": 2, "range_cm-1": [347, 381], "kinetic_energy_percent": {"O": 86}}, {"branches": 10, "range_cm-1": [392, 459], "kinetic_energy_percent": {"O": 42, "C": 35, "N": 10}}, {"branches": 2, "range_cm-1": [514, 529], "kinetic_energy_percent": {"O": 54, "C": 40}}, {"branches": 2, "range_cm-1": [566, 585], "kinetic_energy_percent": {"C": 48, "O": 38, "H": 12}}, {"branches": 4, "range_cm-1": [665, 697], "kinetic_energy_percent": {"H": 52, "C": 22, "N": 18}}, {"branches": 4, "range_cm-1": [706, 734], "kinetic_energy_percent": {"H": 56, "C": 28, "N": 13}}, {"branches": 4, "range_cm-1": [751, 777], "kinetic_energy_percent": {"C": 56, "O": 25, "H": 18}}, {"branches": 4, "range_cm-1": [789, 818], "kinetic_energy_percent": {"C": 49, "H": 40, "O": 10}}, {"branches": 8, "range_cm-1": [837, 881], "kinetic_energy_percent": {"H": 70, "O": 19}}, {"branches": 2, "range_cm-1": [953, 960], "kinetic_energy_percent": {"C": 52, "O": 33, "H": 15}}, {"branches": 2, "range_cm-1": [966, 975], "kinetic_energy_percent": {"H": 48, "C": 42}}, {"branches": 2, "range_cm-1": [1001, 1003], "kinetic_energy_percent": {"H": 71, "C": 27}}, {"branches": 2, "range_cm-1": [1010, 1013], "kinetic_energy_percent": {"H": 66, "C": 34}}, {"branches": 2, "range_cm-1": [1049, 1054], "kinetic_energy_percent": {"C": 82, "H": 15}}, {"branches": 4, "range_cm-1": [1150, 1168], "kinetic_energy_percent": {"H": 43, "C": 39, "N": 10}}, {"branches": 2, "range_cm-1": [1225, 1232], "kinetic_energy_percent": {"C": 52, "H": 29, "O": 17}}, {"branches": 4, "range_cm-1": [1314, 1328], "kinetic_energy_percent": {"C": 42, "H": 41, "N": 16}}, {"branches": 4, "range_cm-1": [1405, 1438], "kinetic_energy_percent": {"C": 59, "O": 25, "H": 14}}, {"branches": 2, "range_cm-1": [1454, 1461], "kinetic_energy_percent": {"C": 56, "H": 21, "N": 19}}, {"branches": 2, "range_cm-1": [1469, 1478], "kinetic_energy_percent": {"C": 77, "O": 13}}, {"branches": 4, "range_cm-1": [1569, 1608], "kinetic_energy_percent": {"C": 73, "O": 20}}, {"branches": 4, "range_cm-1": [1617, 1658], "kinetic_energy_percent": {"C": 80}}, {"branches": 4, "range_cm-1": [1677, 1695], "kinetic_energy_percent": {"H": 92}}, {"branches": 2, "range_cm-1": [3194, 3195], "kinetic_energy_percent": {"H": 92}}, {"branches": 4, "range_cm-1": [3227, 3230], "kinetic_energy_percent": {"H": 92}}, {"branches": 4, "range_cm-1": [3294, 3345], "kinetic_energy_percent": {"H": 94}}, {"branches": 4, "range_cm-1": [3372, 3425], "kinetic_energy_percent": {"H": 94}}], "zero_point_energy_meV_per_atom": 185.8, "vibrational_free_energy_meV_per_atom": {"50 K": 186, "100 K": 185, "200 K": 179, "298 K": 169, "600 K": 116, "1000 K": 7}, "vibrational_entropy_J_per_K_mol_atoms": {"50 K": 1.0, "100 K": 3.3, "200 K": 7.8, "298 K": 11.7, "600 K": 21.4, "1000 K": 30.9}, "isochoric_heat_capacity_J_per_K_mol_atoms": {"50 K": 2.1, "100 K": 4.8, "200 K": 8.3, "298 K": 11.0, "600 K": 16.8, "1000 K": 20.3}, "isochoric_specific_heat_at_298_K_J_per_g_K": 0.912, "mean_on_site_force_constant_N_per_m": {"N": 626, "H": 246, "Zn": 143, "C": 822, "O": 466}, "rms_displacement_along_one_axis_at_298_K_Å": {"N": 0.112, "H": 0.179, "Zn": 0.115, "C": 0.113, "O": 0.143}, "rms_displacement_along_one_axis_at_0_K_Å": {"N": 0.059, "H": 0.133, "Zn": 0.048, "C": 0.059, "O": 0.071}, "rms_displacement_by_axis_at_298_K_Å": {"N": {"a": 0.095, "b": 0.084, "c": 0.146}, "H": {"a": 0.173, "b": 0.146, "c": 0.209}, "Zn": {"a": 0.105, "b": 0.101, "c": 0.132}, "C": {"a": 0.093, "b": 0.095, "c": 0.143}, "O": {"a": 0.128, "b": 0.12, "c": 0.174}}}, "structure": {"cell": {"a": 9.986, "b": 11.892, "c": 7.042, "beta": 106.44}, "sites": [["N", "4e", 0, 0.1577, 0.25], ["H", "4e", 0, 0.8327, 0.25], ["H", "8f", 0.0735, 0.4019, 0.6216], ["H", "8f", 0.1101, 0.2743, 0.6042], ["H", "8f", 0.1964, 0.1493, 0.2112], ["Zn", "4e", 0, 0.3428, 0.25], ["C", "4e", 0, 0.9238, 0.25], ["C", "8f", 0.1108, 0.0999, 0.2318], ["C", "8f", 0.1171, 0.017, 0.7371], ["C", "8f", 0.246, 0.0779, 0.7282], ["O", "8f", 0.0395, 0.3324, 0.548], ["O", "8f", 0.1424, 0.4773, 0.2527], ["O", "8f", 0.2413, 0.1823, 0.7034]], "relaxed_in": "r²SCAN+rVV10", "starting_structure": "a measured one from the Crystallography Open Database"}, "ground_state": {"method": "r²SCAN+rVV10", "program": "dft", "energy_above_hull_meV_per_atom": 139, "magnetic_order": "none"}, "notes_on_the_results": {"notes": ["The zone's boundary is listed only where a wave doubles the cell. The softest mode there has 31% of its kinetic energy on C, 31% on O and 30% on Zn, and moves the atoms mostly along a."]}, "run_times": {"this_property": ["r²SCAN+rVV10 single point, 304 runs: from 10 s (44 atoms, 4×4×4 k-mesh) to 40 s (88 atoms, 32 k-points) on 16 vCPUs, summing to 2.0 h.", "r²SCAN DFPT permittivity and Born charges with their ground state (44 atoms, 24 k-points, further k-points of its own for the field's response): 17 s on 16 vCPUs (AMD EPYC).", "phonopy, phonon spectrum and thermal properties from given force constants (44 atoms): 21 s on 4 vCPUs (AMD EPYC).", "phonopy, phonon density of states from given force constants (44 atoms): 9 s on 4 vCPUs (AMD EPYC).", "phonopy, phonon dispersion from given force constants (44 atoms): 3 s on 4 vCPUs (AMD EPYC).", "Together these used 33 vCPU-hours."]}}